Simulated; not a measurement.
{"formula": "MgZn2Br6", "space_group": "C2/c", "property": "orbital make-up of the electronic states", "method": {"name": "r²SCAN+rVV10, with Löwdin's projections of the states", "program": "our DFT code", "known_error": "In our tests on 61 crystals, our DFT code and VASP agreed within 0.05 eV on a centre and 1 point on a share nine times in ten, but another choice of orbitals often changes a share by 10 to 60% of itself, and typically moves a centre by 0.1 eV, or by 0.3 for an early metal's d and 0.7 for a metal's p."}, "notes": ["Our DFT code projects the states on free atoms' orbitals, made orthogonal by Löwdin's method, and our own script averages over energy, so counts and shares are approximate.", "A shell's centre is the mean energy of the middle 80% of its filled states, over all its element's atoms, and its marks are the means around their 10% and 90% points. Its count includes its share of the bonds, so a formally empty shell has one too.", "In our tests against measurement (in arXiv:1505.05245 and arXiv:2007.11150), r²SCAN put the d states of Zn and Cd 1.6 to 3.2 eV too high.", "Energies are from the valence-band top, and states are counted down to −17 eV. A shell may have gaps between its marks, so its centre is a mean and needn't be a level. Weight in a distant band can pull a mark far out, and the centre too.", "The shares of the highest filled and the lowest empty state are means over any states that are degenerate with them. Those within 0.3 eV can differ, since a flatter band nearby can outweigh that state.", "These states are calculated without spin–orbit coupling, which would split Br 4p.", "The remaining notes are on the crystal's structure and ground state.", "The gap of a halide in r²SCAN+rVV10 is typically 25 to 35% too narrow, by our tests."], "caution": "Some of these results are doubtful; see the notes after them.", "values": {"filled_shells": {"Zn 3d": {"electrons_per_atom": 10.0, "centre_eV": -5.77, "lower_mark_eV": -6.0, "upper_mark_eV": -5.1}, "Br 4p": {"electrons_per_atom": 5.6, "centre_eV": -1.81, "lower_mark_eV": -4.0, "upper_mark_eV": -0.5}}, "shares_within_0.3_eV_of_the_valence_band_top_percent": {"Br 4p": 98, "Zn 3d": 2, "the rest": 1}, "shares_within_0.3_eV_of_the_conduction_band_bottom_percent": {"Br 4p": 18, "the rest": 82}, "shares_of_the_highest_filled_state_percent": {"Br 4p": 97, "Zn 3d": 2}, "shares_of_the_lowest_empty_state_percent": {"Br 4p": 15, "the rest": 85}}, "structure": {"cell": {"a": 12.689, "b": 11.53, "c": 6.79, "beta": 100.57}, "sites": [["Mg", "4e", 0, 0.1042, 0.25], ["Zn", "8f", 0.1868, 0.4169, 0.3184], ["Br", "8f", 0.115, 0.0793, 0.6227], ["Br", "8f", 0.128, 0.2489, 0.1229], ["Br", "8f", 0.1239, 0.4117, 0.6303]], "relaxed_in": "r²SCAN+rVV10", "starting_structure": "a calculated one from the Alexandria database"}, "ground_state": {"method": "r²SCAN+rVV10", "program": "our DFT code", "energy_above_hull_meV_per_atom": 34, "magnetic_order": "none"}, "notes_on_the_results": {"notes": ["The rest of the states lies in shells that aren't named, such as most elements' outer s, or in no orbital, as between the atoms. At the conduction-band bottom it is so large that the named shells are a poor description. Most metals' empty p shells aren't projected on, so their neighbours' counts and shares take in part of that weight.", "The remaining notes are on the crystal's structure and ground state.", "The crystal's relaxation moved far from the starting structure."]}, "run_times": {"this_property": ["Our DFT code, r²SCAN+rVV10 single point with density of states (18 atoms, 36 k-points, 441-point k-mesh for the density of states): 45 s on 16 vCPUs (Intel Xeon)."]}}